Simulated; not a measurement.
{"formula": "MnSe2", "space_group": "Pa-3", "property": "the band gap in LAK, TASK, mTASK or HLE17, semilocal stand-ins for a hybrid", "method": {"name": "a meta-GGA made for gaps, starting from the crystal as relaxed in r²SCAN", "program": "VASP 6.6.1", "settings": {"functional": "LAK"}, "run_in": "LAK", "in_general": "Each meta-GGA is self-consistent on the ground state's structure and magnetic order, without spin–orbit coupling. In our tests against measured gaps, mean errors for s–p semiconductors and wide-gap insulators were: TASK +0.1 and −0.5 eV, mTASK +0.4 and +0.5, LAK −0.2 and −2.4, HLE17 −0.3 and −1.7, and r²SCAN −0.6 and −2.5. All were low for oxides with empty d shells, and TASK averaged −0.7 in oxides and fluorides. VASP gives the levels, and our own scripts find the band edges. Any check in GPAW calls Libxc through a wrapper of our own for LAK and HLE17, and makes some of its PAW files afresh."}, "values": {"band_gap_in_LAK_in_eV": 1.07, "excess_of_the_least_direct_gap_over_the_band_gap_in_LAK_in_eV": 0.23}, "structure": {"cell": {"a": 6.407}, "sites": [["Mn", "4a", 0, 0, 0], ["Se", "8c", 0.3924, 0.3924, 0.3924]], "relaxed_in": "r²SCAN", "starting_structure": "a measured one from the Crystallography Open Database"}, "notes_on_the_results": {"notes": ["Band gap in LAK, by VASP, on the structure and in the magnetic order that r²SCAN gave: 1.07 eV, indirect. The least direct gap is 1.29 eV. That is in the zone of the magnetic cell, which is twice as large as the crystal's primitive cell and folds its bands.", "Band gap in r²SCAN itself, by our DFT code in the ground state: 0.77 eV, indirect.", "Moments within atomic spheres in LAK: Mn 4.37 μB (r²SCAN has 4.34)."]}, "run_times": {"this_calculation": ["VASP, LAK ground state and band-edge search, including its r²SCAN start (24 atoms, 48 k-points, spin-polarised): 55 min on 16 vCPUs (AMD EPYC)."]}}